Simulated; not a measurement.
{"formula": "Ni4Pd5Pt2", "space_group": "C2/m", "property": "plasma frequency and Fermi velocity", "method": {"name": "r²SCAN", "program": "The DFT code and BoltzTraP2 26.3.1", "known_error": "In our tests on 28 metals, its plasma frequencies missed the measured ones by 13% in the median and were mostly too high, most of all in the magnets Fe and FeSn, at 1.7 and 2.6 times the measured."}, "notes": ["BoltzTraP2 interpolated the bands from 7948 irreducible k-points. The sums over the Fermi surface are at 300 K, without spin–orbit coupling. The plasma frequency is Drude's, unscreened. All electrons are taken to have one mean free path λ, which isn't calculated. Correlations that make electrons heavier are left out.", "These are the figures of the magnetic order that is given, and can change much with that order.", "The remaining notes are on the crystal's structure and ground state.", "r²SCAN can give a metal moments that are too large, or that the real one lacks, and can choose the wrong order."], "structure": {"cell": {"a": 8.529, "b": 3.813, "c": 9.486, "beta": 103.11}, "sites": [["Ni", "4i", 0.1887, 0, 0.271], ["Ni", "4i", 0.4487, 0, 0.1816], ["Pd", "2a", 0, 0, 0], ["Pd", "4i", 0.2794, 0, 0.905], ["Pd", "4i", 0.3612, 0, 0.5522], ["Pt", "4i", 0.0837, 0, 0.6466]], "relaxed_in": "r²SCAN", "starting_structure": "a calculated one from the Alexandria database"}, "values": {"plasma_frequency_eV": 4.41, "rms_fermi_velocity_1e5_m_per_s": 3.72, "resistivity_times_mean_free_path_1e-16_ohm_m2": 12.3, "lowest_plasma_frequency_eV": 4.29, "highest_plasma_frequency_eV": 4.62, "resistivity_times_mean_free_path_along_best_axis_1e-16_ohm_m2": 11.9, "resistivity_times_mean_free_path_along_worst_axis_1e-16_ohm_m2": 13.1, "spin_polarisation_of_current_percent": 38}, "ground_state": {"method": "r²SCAN", "program": "dft", "energy_above_hull_meV_per_atom": 41, "magnetic_order": "ferromagnetic"}, "notes_on_the_results": {"notes": ["The plasma frequency is 4.62 eV at 4° from c, 4.32 at 4° from the normal to the bc plane and 4.29 along b, with a root mean square of 4.41.", "The resistivity times λ is 11.9 × 10⁻¹⁶ Ω m² at 2° from a, 12.1 at 2° from the normal to the ab plane and 13.1 along b, with a harmonic mean of 12.3.", "The mean plasma frequency is 3.66 eV for the majority spin and 2.46 eV for the minority spin, which add in squares. In these sums the two spins have 0.12 and 0.61 states per eV and atom, with root-mean-square velocities of 7.65 and 2.27 × 10⁵ m/s. With one relaxation time, the current's spin polarisation is 38%, in favour of the majority spin."]}, "run_times": {"this_property": ["r²SCAN single point with band energies, 42 runs (11 atoms, 784 k-points, spin-polarised): from 43 s (bands at 345 k-points) to 3.3 min (bands at 346 k-points) on 16 vCPUs, summing to 51 min.", "BoltzTraP2, band interpolation and Boltzmann transport, 4 runs (11 atoms): from 13 s (19 bands, 148 irreducible k-points) to 59 s (20 bands, 2,984 irreducible k-points) on 4 vCPUs (Intel Xeon), summing to 1.9 min.", "BoltzTraP2, band interpolation and Boltzmann transport (11 atoms, 20 bands, 7,948 irreducible k-points): 3.7 min on 32 vCPUs (AMD EPYC).", "Together these used 16 vCPU-hours."]}}